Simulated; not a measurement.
{"film": "borophosphosilicate glass with three B and two P to 14 Si", "gas": "NO", "method": "Plane-wave PAW DFT in VASP 6.6.1, at Γ, in fixed periodic cells with one neutral molecule or atom of the gas. The learned potential PET-MAD-S 1.6, with D3, proposed the sites and paths, and chose the optimiser's steps. It knows no spin, so it was shown N₂ in place of NO. The search can therefore miss places where NO takes an electron from the film or reacts with it. Any structure here was then relaxed on r²SCAN+rVV10's own forces, with a cutoff of 400 eV and VASP's standard PAW datasets for most non-metals. Those settings also gave the vibrations, and leave multiple bonds such as N₂'s about 1% too long. Energies are single points at those structures, with more accurate datasets and a cutoff of 600 eV, in r²SCAN+rVV10, rev-vdW-DF2, PBE0-D3(BJ) and r²SCAN. The last lacks long-range dispersion, and any of them may prefer another site or path than the first's. NO is held in its doublet, and DFT tried it both ways round at each proposed place. Energies have no zero-point or thermal term, unless they say so.", "cells": "The film is modelled by 5 periodic cells, with no surface, which were chosen from 12 for a low energy and a wide gap. Each was built from chosen groups, with no dangling bond, by Wooten, Winer and Weaire's bond switching on our own rough springs, at a chosen 2.18 g/cm³, so its chemistry is assumed, and a deposited film has more defects. The learned potential PET-MAD-S 1.6 then relaxed each, with or without a brief anneal, and kept whichever of 40 or more local disturbances lowered it, and r²SCAN+rVV10 relaxed it to zero stress. This case tried 5 of them, with their atoms relaxed again in VASP.", "check_against_measurements": "This case has no verdict of its own. r²SCAN+rVV10's medians, with zero-point energy, were compared with measurements by marks that were set beforehand. Plain, melt-quenched amorphous SiO₂ passes, against silica glass. For He, Ne, H₂, O₂, Ar and N₂ the barriers to diffusion are off by 0.11 eV (14%) on average, and the permeabilities, at 200 to 1,000 °C, by a factor of 5. With Kr too, the permeabilities' activation energies are off by 0.16 eV (19%). Ar's barriers are too high, and O₂'s and N₂'s too low. SiO₂ of ordinary density that was built by bond switching is too open: its permeabilities are about 30 times too high, and their activation energies just miss their mark of 25%. A looser set of four barriers to diffusion, whose real films may differ from these cells, is off by 44%, and misses its mark of 35%. He's in amorphous ZrSiO₄ is within 1%, and water's is too low by under 10% in SiO₂ and by about a quarter in porous SiCOH, but H₂'s in hydrogenated carbon is six times too high. Against membranes that probably have pores or defects, with no mark, the activation energies of He and H₂ in SiC:H are six to eight times too high, and in the most methylated SiCOH, He's is about 20% too high and CO₂'s a third of the measured one. So a deposited film may pass a gas far more easily than these cells do.", "known_errors": "These are of the barrier to permeation in r²SCAN+rVV10, with percentages of the values' mean size. A case's cells scatter by 0.42 eV (37%) on average, as a standard deviation, so a median of five is itself rough. In cells of 22 films, nearly all of light elements, eight k-points or single points in a second code (our DFT code) each moved it by under 0.01 eV (under 1%) on average. Relaxing at the final settings moved it by 0.02 eV (1%), mostly through one cell that fell by a fifth. In the learned potential, eight copies of the cell with one molecule lowered it by 0.04 eV (3%) on average, and by up to 0.12 eV, in the 20 that converged. A harder search from another seed gave the same value, to 0.03 eV, in 24 of 28 cells, a lower one in two, a higher one in one, and no path in one. ", "film_alone": {"atoms_in_a_cell": {"Si": 28, "B": 6, "P": 4, "O": 75}, "density_g_per_cm3": 2.26, "median_gap_at_Γ_eV": {"r²SCAN+rVV10": 5.76, "rev-vdW-DF2": 5.02, "PBE0-D3(BJ)": 7.77, "r²SCAN": 5.89}}, "definitions": "A cell's path is the lowest that was found on which the gas can go on without end, in any one direction, through the periodic film. A window is a narrow place between two voids, and a top is a maximum of the energy along a path. The barrier to permeation is the highest top's energy minus the free gas's, and is negative where the whole path lies below that. The barrier to diffusion is that top's energy minus the cell's lowest site's, for a gas that has come to equilibrium among the sites. The gas has to stay whole, with no new covalent bond, though it may bind to a metal's ion, and H₂O, NH₃, HF and H₂ to any cation. Nothing here includes pinholes, cracks, grain boundaries, pores wider than a cell or transport after a reaction, any of which can carry far more in a real film. The potential searched the windows, dropping any hop in which the gas reacts, and it alone shows that a path joins up. DFT converged those of its tops that could be the highest, and their rivals, and then relaxed to both sides of the highest. A ring is a loop of the film's bonds at that top. The gas is followed in straight lines from the top to the minima on both sides, and may cross the smallest ring well before or after the top, which counts only if that ring is still whole. A larger ring is also named if one was found around the gas at the top. A top's lowest vibration is taken for the one along the path, and is left out. The gas's vibrations are harmonic, with the film held. One whose force constant is negative or under 0.05 eV/Å² is listed as soft, and is raised to that wherever it's used. The film's strain energy is that of its atoms as they stand, with the gas taken away, minus the relaxed film's. Two of the film's atoms count as bonded up to 0.33 Å beyond their covalent radii's sum, but not a metal to a metal, Si or Ge, nor two cations that only share an edge. A bond is listed as broken or made only if their distance also changes by more than 0.5 Å.", "cells_with_a_value": 5, "median_barrier_to_permeation_eV": {"r²SCAN+rVV10": 0.48, "rev-vdW-DF2": 0.6, "PBE0-D3(BJ)": 0.68, "r²SCAN": 0.74}, "methods_with_dispersion_agree_on_that": {"on_the_sign": true, "spread_eV": 0.2, "as_a_percent_of_r²SCAN+rVV10's": 42}, "median_barrier_to_diffusion_eV": {"r²SCAN+rVV10": 0.82, "rev-vdW-DF2": 0.9, "PBE0-D3(BJ)": 0.92, "r²SCAN": 0.84}, "r²SCAN+rVV10's_medians_with_the_gas's_zero-point_energy_eV": {"permeation": 0.52, "diffusion": 0.83}, "rough_permeability": {"about": "By transition-state theory at each cell's highest top alone: (kT/h) × (q_top/q_gas) × exp(−E/kT) × L²/(3V) ÷ RT. E is the barrier to permeation with no zero-point energy, L the path's repeat and V the cell's volume. q_top is the partition function of the gas's vibrations there, less the lowest, and q_gas the free ideal gas's in a unit volume, both from the bottoms of their wells. Every method takes r²SCAN+rVV10's vibrations. For a dilute gas, the flux through a film is this times the difference in pressure, divided by the thickness. It leaves out other paths and tops, tunnelling, the film's own motion and any change in the film on heating. It's therefore uncertain by a power of ten at best, and by many where the barrier is high, the film is cold or the cells differ.", "median_log10_of_mol_per_m_s_Pa": {"25 °C": {"r²SCAN+rVV10": -24.0, "rev-vdW-DF2": -26.1, "PBE0-D3(BJ)": -27.5, "r²SCAN": -28.5}, "200 °C": {"r²SCAN+rVV10": -20.7, "rev-vdW-DF2": -22.0, "PBE0-D3(BJ)": -22.9, "r²SCAN": -23.5}, "400 °C": {"r²SCAN+rVV10": -19.0, "rev-vdW-DF2": -19.9, "PBE0-D3(BJ)": -20.5, "r²SCAN": -20.9}, "900 °C": {"r²SCAN+rVV10": -17.1, "rev-vdW-DF2": -17.6, "PBE0-D3(BJ)": -17.9, "r²SCAN": -18.2}}, "r²SCAN+rVV10's_in_each_cell": {"25 °C": [-24.0, -32.6, -27.6, -22.7, -20.0], "200 °C": [-20.7, -26.4, -23.0, -20.0, -18.2], "400 °C": [-19.0, -23.2, -20.7, -18.5, -17.1], "900 °C": [-17.1, -19.9, -18.1, -16.9, -16.0]}}, "by_cell": {"cell 1": {"search": "The potential tried 71 windows and relaxed 19 hops among 55 sites, in 21,264 force calls. The path repeats after 16.4 Å. DFT was run at 1 of its 8 tops, and at 0 of rival paths.", "highest_top": {"energy_above_the_free_gas_eV": {"r²SCAN+rVV10": 0.48, "rev-vdW-DF2": 0.6, "PBE0-D3(BJ)": 0.68, "r²SCAN": 0.74}, "r²SCAN+rVV10": {"it_is": "a converged saddle", "zero-point_energy_above_the_free_gas's_eV": 0.05, "gas's_wavenumbers_per_cm": [80, 200, 240, 270, 1940], "gas's_bonds_Å": [1.17], "nearest_contacts_Å": "N···O 2.36, O···O 2.67, O···B 2.69, O···O 2.73, O···O 2.76, O···O 2.78", "gas's_Bader_charge": -0.05, "gas's_share_of_its_free_spin": 0.97, "from_its_centre_to_the_untouched_film's_nearest_atom_Å": 1.95, "film's_largest_move_Å": "O 0.56", "film's_strain_energy_eV": 0.32, "film's_bonds_changed": "none", "gas's_atoms_from_its_centre_Å": "N 0.32 0.37 0.38; O -0.28 -0.33 -0.33", "film's_atoms_within_4_Å_of_that_centre": "O 1.72 -1.43 0.98; O -0.59 1.95 -1.70; O 1.85 -1.71 -1.40; Si -2.00 1.94 -0.90; O -2.66 -0.66 1.06; O -1.72 2.32 0.66; O -0.65 -2.05 2.05; O -2.80 0.54 -0.98; B -2.96 -0.61 -0.26; O 1.04 0.29 -2.91; P 2.76 -1.63 -0.16; Si 0.92 -2.34 2.09; Si 1.33 -1.27 -2.88; O -1.55 1.08 2.91; O 3.47 -0.24 -0.22; Si 0.28 1.70 -3.04; Si -2.25 -1.87 2.05; P -2.12 2.20 2.17; O 0.00 -2.11 -3.19; O -3.46 -1.72 -0.89"}}, "barrier_to_diffusion_eV": {"r²SCAN+rVV10": 0.82, "rev-vdW-DF2": 0.9, "PBE0-D3(BJ)": 0.92, "r²SCAN": 0.84}, "the_step_across_that_top_in_r²SCAN+rVV10": {"gas's_move_Å": 4.7, "film's_largest_move_Å": 0.4, "smallest_ring_found_that_the_gas_passes_through": "Si₅BPO₇", "top_above_the_minima_on_its_two_sides,_at_the_relaxations'_settings_eV": [0.71, 0.31]}}, "cell 2": {"search": "The potential tried 72 windows and relaxed 39 hops among 57 sites, in 32,266 force calls. The path repeats after 11.6 Å. DFT was run at 1 of its 5 tops, and at 0 of rival paths.", "highest_top": {"energy_above_the_free_gas_eV": {"r²SCAN+rVV10": 0.93, "rev-vdW-DF2": 1.04, "PBE0-D3(BJ)": 1.18, "r²SCAN": 1.21}, "r²SCAN+rVV10": {"zero-point_energy_above_the_free_gas's_eV": 0.06, "gas's_wavenumbers_per_cm": [190, 240, 270, 340, 1940], "gas's_bonds_Å": [1.169], "nearest_contacts_Å": "N···O 2.33, O···O 2.49, N···O 2.57, N···B 2.57, N···O 2.71, N···O 2.71", "gas's_Bader_charge": -0.07, "gas's_share_of_its_free_spin": 0.95, "from_its_centre_to_the_untouched_film's_nearest_atom_Å": 1.88, "film's_largest_move_Å": "O 0.68", "film's_strain_energy_eV": 0.6, "film's_bonds_changed": "none", "gas's_atoms_from_its_centre_Å": "N 0.60 -0.10 0.12; O -0.53 0.09 -0.10", "film's_atoms_within_4_Å_of_that_centre": "O 0.37 2.35 0.85; O 0.64 -2.20 1.13; B 0.78 1.68 1.96; O -1.74 -2.04 0.34; O 1.12 1.86 -1.68; O -0.17 0.96 2.65; O -0.59 0.52 -2.78; O 1.57 -0.49 -2.38; O -0.38 -2.29 -1.88; P -0.85 -2.58 1.50; Si 0.65 2.99 -0.60; P 0.92 0.86 -2.88; Si -1.87 -2.23 -1.29; Si 1.19 -2.09 -2.19; O -1.14 -1.55 2.62; O -2.61 -0.93 -1.95; Si -0.34 -0.42 3.48; O 2.05 -2.75 -0.99; O 2.07 1.79 2.36; Si 2.02 -2.94 0.62; Si -2.16 0.21 -3.01; O -0.71 3.76 -0.98"}}, "barrier_to_diffusion_eV": {"r²SCAN+rVV10": 1.29, "rev-vdW-DF2": 1.37, "PBE0-D3(BJ)": 1.48, "r²SCAN": 1.36}, "the_step_across_that_top_in_r²SCAN+rVV10": {"gas's_move_Å": 5.0, "film's_largest_move_Å": 0.5, "smallest_ring_found_that_the_gas_passes_through": "Si₄BP₂O₇", "top_above_the_minima_on_its_two_sides,_at_the_relaxations'_settings_eV": [0.49, 0.85]}}, "cell 3": {"search": "The potential tried 72 windows and relaxed 42 hops among 47 sites, in 38,170 force calls. The path repeats after 16.3 Å. DFT was run at 1 of its 10 tops, and at 1 of rival paths.", "highest_top": {"energy_above_the_free_gas_eV": {"r²SCAN+rVV10": 0.68, "rev-vdW-DF2": 0.9, "PBE0-D3(BJ)": 0.85, "r²SCAN": 0.94}, "r²SCAN+rVV10": {"it_is": "a converged saddle", "zero-point_energy_above_the_free_gas's_eV": 0.05, "gas's_wavenumbers_per_cm": [140, 160, 260, 310, 1900], "gas's_bonds_Å": [1.174], "nearest_contacts_Å": "N···O 2.33, O···O 2.54, O···B 2.59, O···O 2.61, N···O 2.73, O···O 2.83", "gas's_Bader_charge": -0.08, "gas's_share_of_its_free_spin": 0.97, "from_its_centre_to_the_untouched_film's_nearest_atom_Å": 1.93, "film's_largest_move_Å": "O 0.76", "film's_strain_energy_eV": 0.57, "film's_bonds_changed": "none", "gas's_atoms_from_its_centre_Å": "N -0.40 0.42 -0.22; O 0.35 -0.37 0.19", "film's_atoms_within_4_Å_of_that_centre": "O -1.16 1.36 1.78; B 1.90 1.31 -1.03; O -1.44 -1.14 1.81; O 2.31 0.10 -1.48; O 2.23 1.83 0.19; O 1.08 2.07 -1.81; P -2.02 0.25 2.16; O -0.88 -2.03 -2.16; O -0.59 -3.11 0.18; O 1.50 -2.52 -1.25; O -2.92 -0.97 -0.87; Si 0.01 -3.07 -1.32; Si -1.50 -2.71 1.41; Si 2.68 -1.47 -1.59; Si -2.28 -1.31 -2.32; O -3.43 0.25 1.49; O -2.11 0.10 -3.15; B 0.76 2.21 -3.10; O 0.30 -0.22 -3.93"}}, "barrier_to_diffusion_eV": {"r²SCAN+rVV10": 1.1, "rev-vdW-DF2": 1.22, "PBE0-D3(BJ)": 1.12, "r²SCAN": 1.09}, "the_step_across_that_top_in_r²SCAN+rVV10": {"gas's_move_Å": 2.9, "film's_largest_move_Å": 0.9, "smallest_ring_found_that_the_gas_passes_through": "Si₅B₃P₂O₁₀", "top_above_the_minima_on_its_two_sides,_at_the_relaxations'_settings_eV": [0.39, 0.41]}}, "cell 4": {"search": "The potential tried 71 windows and relaxed 11 hops among 39 sites, in 14,726 force calls. The path repeats after 12.0 Å. DFT was run at 1 of its 4 tops, and at 0 of rival paths. It found a dip beside the highest, and so searched on beyond that.", "highest_top": {"energy_above_the_free_gas_eV": {"r²SCAN+rVV10": 0.39, "rev-vdW-DF2": 0.52, "PBE0-D3(BJ)": 0.56, "r²SCAN": 0.65}, "r²SCAN+rVV10": {"it_is": "a converged saddle", "zero-point_energy_above_the_free_gas's_eV": 0.05, "gas's_wavenumbers_per_cm": [100, 170, 230, 260, 1980], "gas's_bonds_Å": [1.164], "nearest_contacts_Å": "N···B 2.52, O···O 2.64, O···O 2.66, O···O 2.73, O···O 2.74, O···Si 2.81", "gas's_Bader_charge": -0.01, "gas's_share_of_its_free_spin": 0.96, "from_its_centre_to_the_untouched_film's_nearest_atom_Å": 2.21, "film's_largest_move_Å": "O 0.44", "film's_strain_energy_eV": 0.27, "film's_bonds_changed": "none", "gas's_atoms_from_its_centre_Å": "N 0.27 -0.48 0.29; O -0.23 0.42 -0.25", "film's_atoms_within_4_Å_of_that_centre": "B -0.95 0.31 2.36; O 1.03 -0.57 -2.37; O 2.40 0.87 -0.85; O -0.34 1.54 2.23; O -1.60 -1.00 -2.02; O -2.18 0.11 1.78; Si -0.47 -0.31 -2.96; O -0.33 -0.69 3.05; P 2.50 -0.08 -2.09; O 2.12 2.05 1.39; O -0.71 1.29 -3.05; Si -3.14 1.01 0.83; O -3.33 0.36 -0.63; O -2.46 2.47 0.73; Si 1.08 2.22 2.58; Si 3.16 1.91 0.16; Si -3.20 -0.73 -1.81"}}, "barrier_to_diffusion_eV": {"r²SCAN+rVV10": 0.74, "rev-vdW-DF2": 0.81, "PBE0-D3(BJ)": 0.81, "r²SCAN": 0.76}, "the_step_across_that_top_in_r²SCAN+rVV10": {"gas's_move_Å": 3.1, "film's_largest_move_Å": 0.4, "smallest_ring_found_that_the_gas_passes_through": "Si₇BPO₉", "top_above_the_minima_on_its_two_sides,_at_the_relaxations'_settings_eV": [0.67, 0.01]}}, "cell 5": {"search": "The potential tried 71 windows and relaxed 21 hops among 38 sites, in 18,272 force calls. The path repeats after 16.9 Å. DFT was run at 2 of its 6 tops, and at 0 of rival paths.", "highest_top": {"energy_above_the_free_gas_eV": {"r²SCAN+rVV10": 0.25, "rev-vdW-DF2": 0.39, "PBE0-D3(BJ)": 0.4, "r²SCAN": 0.5}, "r²SCAN+rVV10": {"it_is": "a converged saddle", "zero-point_energy_above_the_free_gas's_eV": 0.04, "gas's_wavenumbers_per_cm": [120, 150, 190, 260, 1970], "gas's_bonds_Å": [1.166], "nearest_contacts_Å": "O···O 2.57, N···O 2.59, O···O 2.71, O···O 2.72, N···O 2.78, N···O 2.97", "gas's_Bader_charge": -0.03, "gas's_share_of_its_free_spin": 0.97, "from_its_centre_to_the_untouched_film's_nearest_atom_Å": 2.27, "film's_largest_move_Å": "O 0.47", "film's_strain_energy_eV": 0.2, "film's_bonds_changed": "none", "gas's_atoms_from_its_centre_Å": "N -0.35 0.37 0.35; O 0.31 -0.33 -0.31", "film's_atoms_within_4_Å_of_that_centre": "O 1.48 -1.26 1.78; O 0.76 2.48 -0.67; O -1.10 -2.12 1.31; O -1.49 -0.71 -2.31; P 0.27 2.13 -1.99; O 0.95 0.88 -2.64; O -1.31 1.83 -2.06; Si 0.38 -2.43 1.90; P -2.22 0.54 -2.33; O -3.37 0.67 -1.31; O -2.62 0.67 2.50; O 1.91 2.16 2.41; O -0.39 1.49 3.56; Si -2.60 -2.68 1.11; Si 3.08 -1.31 2.01; O 0.96 -3.65 1.02"}}, "barrier_to_diffusion_eV": {"r²SCAN+rVV10": 0.62, "rev-vdW-DF2": 0.69, "PBE0-D3(BJ)": 0.66, "r²SCAN": 0.64}, "the_step_across_that_top_in_r²SCAN+rVV10": {"gas's_move_Å": 5.1, "film's_largest_move_Å": 0.4, "smallest_ring_found_that_the_gas_passes_through": "Si₇BP₂O₁₀", "larger_ring_found_around_the_gas_at_the_top": "Si₇BP₃O₁₁", "top_above_the_minima_on_its_two_sides,_at_the_relaxations'_settings_eV": [0.48, 0.3]}}}, "run_times": ["r²SCAN+rVV10 relaxation and vibrations of the free gas, in VASP (2 atoms): 623 s on 16 vCPUs (Intel Xeon).", "single points in r²SCAN+rVV10, then rev-vdW-DF2, then r²SCAN, then PBE0-D3(BJ), in VASP, 16 runs (2 to 115 atoms): 379 to 4,090 s each on 16 vCPUs (AMD EPYC, Intel Xeon).", "r²SCAN+rVV10 relaxation of the film alone, in VASP, 12 runs (113 atoms): 157 to 3,250 s each on 16 vCPUs (AMD EPYC, Intel Xeon).", "the search for sites and paths with the learned potential PET-MAD-S 1.6, 5 runs (115 atoms): 2,771 to 7,431 s each on 16 vCPUs (AMD EPYC).", "r²SCAN+rVV10 relaxation of the gas at a site, in VASP, 34 runs (115 atoms): 390 to 1,738 s each on 16 vCPUs (AMD EPYC, Intel Xeon).", "r²SCAN+rVV10 search for the saddle at a top, in VASP, 15 runs (115 atoms): 1,019 to 3,474 s each on 16 vCPUs (AMD EPYC, Intel Xeon).", "r²SCAN+rVV10 relaxations from both sides of the highest top, in VASP, 5 runs (115 atoms): 2,532 to 5,224 s each on 16 vCPUs (AMD EPYC).", "single points in r²SCAN+rVV10, in VASP, 10 runs (113 atoms): 207 to 420 s each on 16 vCPUs (AMD EPYC, Intel Xeon).", "r²SCAN+rVV10 vibrations of the gas in the held film, in VASP, 10 runs (115 atoms): 1,370 to 3,172 s each on 16 vCPUs (AMD EPYC, Intel Xeon)."]}